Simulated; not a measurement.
{"formula": "Sr3WO6", "space_group": "R-3", "property": "point defect", "of": {"defect": "Sr vacancy"}, "method": {"name": "r²SCAN supercell at one k-point, searched from several starting structures in PBEsol, corrected for its size, and set against HSE06's band edges", "program": "VASP 6.6.1, with our DFT code for the band edges and the permittivity, and pydefect 0.10.1 for the correction"}, "notes": ["Charges from +4 to −2 were calculated, in a supercell of 60 atoms whose images lie 9.8 Å apart. There, at one mean-value k-point, away from Γ, VASP relaxed 47 defect structures with PBEsol, and then, with r²SCAN, the best at each charge that the defect held. A relaxation stops, often at its first step in the second functional, once it is predicted to gain under 4 meV more in the first or 8 meV in the second, and that gain is counted. One that runs out of steps may have up to 50 meV left. The size correction (after Kumagai and Oba) uses a static permittivity of 11.9 to 13.5 by axis.", "The band edges are HSE06's, by our DFT code, 4.7 eV apart. Aligned by the mean electrostatic potential, HSE06's valence-band top lies 0.72 eV below r²SCAN's, and its conduction-band bottom 0.42 eV above r²SCAN's, whose gap is 3.59 eV with the supercell's settings. These values leave out spin–orbit coupling, which narrows the ground state's gap by 0.06 eV. Unless it is said below, a deep level stays put while those edges move, so its depth changes by that edge's shift.", "At a charge of 0 or above, the vacancy's holes can bond the anions around it in many ways. So further starting structures brought those anions together, or moved one towards the empty site. The most promising new structures, if any, were also relaxed in r²SCAN, and count where it finds them clearly lower. A still lower one isn't ruled out.", "Only the nearest neighbours are listed, so longer bonds may be left out.", "The remaining notes are on the crystal's structure and ground state.", "In a wide-gap oxide of Ti, V, Nb, Ta, Mo or W, the gap in r²SCAN is typically 0 to 15% below the measured edge of absorption, by our tests."], "caution": "Some of these results are doubtful; see the notes after them.", "values": {"stable_charges": null, "transition_levels": null, "formation_energy_with_fermi_level_at_valence_band_top_eV": null, "formation_energy_with_fermi_level_in_mid_gap_eV": null}, "structure": {"cell": {"a": 9.828, "c": 11.479}, "sites": [["Sr", "18f", 0.0403, 0.2696, 0.2061], ["W", "3a", 0, 0, 0], ["W", "3b", 0, 0, 0.5], ["O", "18f", 0.0256, 0.1707, 0.9013], ["O", "18f", 0.0259, 0.1764, 0.4071]], "relaxed_in": "r²SCAN", "starting_structure": "a calculated one from the Alexandria database"}, "ground_state": {"method": "r²SCAN", "program": "our DFT code", "energy_above_hull_meV_per_atom": 22, "magnetic_order": "none"}, "notes_on_the_results": {"notes": ["The defect's levels aren't settled, since at a charge of +4 the whole cell rearranged. Started from the same rearrangement, the perfect supercell gains nothing that matters in PBEsol, so the rearrangement is the defect's own, and reaches too far for this cell.", "The study goes on without counting those runs of the defect, so none of the numbers below is settled. That leaves no calculated state at a charge of +4, though one there may be stable. It may lie far lower, so any formation energy below may be far too high, and any charge beyond those that were calculated is a guess. As the Fermi level rises through the gap, the defect's charge goes from +3 to +1, then −1, then −2. (+3/+1) lies 1.16 eV above the valence-band top and 3.57 eV below the conduction-band bottom. It takes more than one electron at once (negative U), and there the charge +2 lies 0.13 eV higher. (+1/−1) isn't settled: it comes out 1.26 eV above the valence-band top and 3.47 eV below the conduction-band bottom, but would move towards the trapped hole's level by as much as that one is too deep, divided by its change of charge. The crossing (+1/−2) doesn't depend on that, and lies 1.41 eV above the valence-band top. (−1/−2) lies 1.70 eV above the valence-band top and 3.04 eV below the conduction-band bottom: its hole traps itself on a pair of O that were 2.71 Å apart. That comes from the closed shell's own orbital, counted from the band edge, which avoids the self-interaction that spreads such a carrier. This level moves with that edge, so HSE06's shift is no part of its depth.", "At a charge of −2, its 6 nearest O (at first 2.46 to 2.59 Å away) move by 0.1 to 0.4 Å outwards. At a charge of +1, with one unpaired electron and 91% of the atoms' spin on two O, one O atom nearby moves 2.5 Å, into the empty site, and then has 1 O at 1.36 Å. At a charge of +3, with one unpaired electron and 94% of the atoms' spin on three O, one O atom nearby moves 2.7 Å, into the empty site, and then has 2 O at 1.33 to 1.39 Å. At a charge of −1 the defect has the trapped hole. It is shared by two O, which close from 2.71 to 2.33 Å and hold 61% and 28% of its orbital.", "Formation energy, not settled: 1.71 eV with the Fermi level in mid-gap (−0.10 eV at the valence-band top and −3.02 eV at the conduction-band bottom), under the conditions of growth that favour the defect most, with a chemical potential, counted from the element at 0 K, of −4.85 eV for Sr, in equilibrium with O₂ gas at 1000 K and 1 bar and solid Sr₂WO₅ from our own calculations. Under the conditions that favour it least, it costs 2.86 eV more. Where the energy is below zero, the defect would form until it had moved the Fermi level.", "At a charge of −1 the defect can capture an electron from the conduction-band bottom, which frees 3.04 eV. Its luminescence isn't settled, since its levels aren't, so these numbers are only for information. The atoms then move, by 3.6 amu^½ Å in mass-weighted distance, and give 1.37 eV to phonons, so the emission peaks at 1.66 eV. Of that relaxation, 0.37 eV is the correction for the cell's size, mostly for the ions' polarisation beyond it. The motion and its forces are only those within the cell. By the forces that set off that motion, the phonons' mean energy is 52 meV, and so the Huang–Rhys factor is 26. That makes the band 0.63 eV wide at half its height in the cold, and 0.72 eV at 300 K. The two states' parabolas cross 0.50 eV up, which is the classical barrier to capture without light. Any error in HSE06's gap passes into these energies.", "These further numbers aren't settled. A state at a charge of +4 isn't counted, since the whole cell rearranged. If it is counted, then by r²SCAN's own states, at +4, +3, +2, +1, 0 and −2, without the trapped one, the uncounted state at a charge of +4 misses being stable by 0.07 eV.", "The remaining notes are on the crystal's structure and ground state.", "The crystal lies 22 meV per atom above another structure of this formula, one from the Materials Project in space group P1."], "on_the_method": {"known_error": "This sort of defect wasn't checked systematically, but donors' levels deeper than 0.1 eV were 0.4 eV from measured ones on average, and anion vacancies' 0.6 eV; formation energies were 0.5 eV off for Schottky and Frenkel pairs, nearly all in halides, and a like calculation of neutral oxygen vacancies was 0.8 eV off."}}, "run_times": {"this_property": ["Our DFT code, r²SCAN single point (20 atoms, 32 k-points): 9 s on 4 vCPUs (Intel Xeon).", "Our DFT code, HSE06 single point with band energies (20 atoms, 3×3×3 k-mesh, bands at 1 k-point): 35 s on 16 vCPUs (AMD EPYC).", "Our DFT code, r²SCAN single point with band energies (20 atoms, 54 k-points, bands at 4 k-points): 16 s on 4 vCPUs (Intel Xeon).", "Our DFT code, r²SCAN DFPT Γ-point phonons, permittivity and Born charges with their ground state (20 atoms, 32 k-points, further k-points of its own for the field's response): 34 s on 16 vCPUs (AMD EPYC).", "pydefect, finite-size charge corrections, 47 runs: 2 to 4 s each on 4 vCPUs, summing to 1.9 min.", "Its runs, timed or not, include those on the perfect crystal, and any on an element, but not those behind its hull of competing phases."]}}